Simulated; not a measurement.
{"formula": "La6SiSb2Te3", "space_group": "C2/m", "property": "relaxed structure and formation energy", "method": {"name": "r²SCAN+rVV10", "program": "dft"}, "notes": ["A learned potential took the relaxation's first steps, and DFT finished it. No distortion of lower symmetry was looked for, except any that an order of spins or orbitals brings, so the crystal may be unstable against one.", "The values with spin–orbit coupling rest on a further run, with no atom moved. All the others leave it out.", "The hull is built from a list of measured and predicted phases of these elements, in the same method. Most of those were relaxed by a learned potential and then loosely by DFT, which in a few left the potential's cell as it was.", "The states at the Fermi level are averaged over about 0.1 eV.", "A label such as La1 counts that element's sites, in the structure's order.", "The formation energy is relative to double hcp La, diamond Si, rhombohedral Sb and trigonal Te.", "Our list of phases has no other structure of this formula, so none was compared."], "structure": {"cell": {"a": 19.926, "b": 4.551, "c": 9.17, "beta": 103.49}, "sites": [["La", "4i", 0.1573, 0, 0.0829], ["La", "4i", 0.1677, 0, 0.579], ["La", "4i", 0.4996, 0, 0.7715], ["Si", "2a", 0, 0, 0], ["Sb", "4i", 0.3335, 0, 0.6661], ["Te", "2c", 0, 0, 0.5], ["Te", "4i", 0.3305, 0, 0.1656]], "relaxed_in": "r²SCAN+rVV10", "before_relaxation": {"source": "a calculated one from the Alexandria database", "space_group": "C2/m", "cell": {"a": 19.98, "b": 4.56, "c": 9.189, "beta": 103.48}, "sites": [["La", "4i", 0.1569, 0, 0.0824], ["La", "4i", 0.1675, 0, 0.5792], ["La", "4i", 0.4997, 0, 0.7721], ["Si", "2a", 0, 0, 0], ["Sb", "4i", 0.3335, 0, 0.6662], ["Te", "2c", 0, 0, 0.5], ["Te", "4i", 0.3303, 0, 0.1655]]}}, "values": {"formation_energy_eV_per_atom": -1.617, "energy_above_hull_meV_per_atom": 7, "cohesive_energy_eV_per_atom": 5.22, "band_gap_eV": 0.0, "states_at_fermi_level_per_eV_per_atom": 0.39, "unenhanced_sommerfeld_coefficient_mJ_per_K2_per_mol_of_atoms": 0.92, "density_g_per_cm3": 6.11, "volume_Å3_per_atom": 33.69, "magnetic_order": "none", "formation_energy_with_spin_orbit_eV_per_atom": -1.616, "band_gap_with_spin_orbit_eV": 0.0, "states_at_fermi_level_with_spin_orbit_per_eV_per_atom": 0.39, "dimensions_of_bonding": 3, "is_polar": false, "nearest_neighbours_Å": {"La–Si": 3.05, "La–Sb": 3.19, "La–Te": 3.25}, "neighbours": {"La1": "1 Si at 3.05 Å, 2 Sb at 3.21 Å and 3 Te (2 at 3.27 and 1 at 3.36 Å)", "La2": "3 Sb (2 at 3.19 and 1 at 3.21 Å) and 3 Te (1 at 3.25 and 2 at 3.26 Å)", "La3": "2 Si at 3.09 Å, 1 Sb at 3.22 Å and 3 Te (1 at 3.30 and 2 at 3.37 Å)", "Si": "6 La (2 at 3.05 and 4 at 3.09 Å) [octahedron, angles 85 to 95°]", "Sb": "6 La (2 at 3.19, 3 at 3.21 and 1 at 3.22 Å) [octahedron, angles 84 to 94°]", "Te1": "6 La (2 at 3.25 and 4 at 3.37 Å) [TeLa₆ octahedron, angles 85 to 95°]", "Te2": "6 La at 3.26 to 3.36 Å [TeLa₆ octahedron, angles 83 to 95°]"}, "lowest_mixture_of_other_formulas": [{"formula": "La3Sb2Te", "space_group": "Immm", "share_of_atoms": 0.5, "formation_energy_eV_per_atom": -1.672, "structure_is_from": "Alexandria"}, {"formula": "La3SiTe2", "space_group": "Fddd", "share_of_atoms": 0.5, "formation_energy_eV_per_atom": -1.576, "structure_is_from": "Alexandria"}], "energy_above_that_mixture_meV_per_atom": 7}, "notes_on_the_results": {"notes": ["Through its 3 Te, each La shares edges with 3 La, and corners with 9 La (La–Te–La 83 to 180°). That count leaves out Si and Sb.", "No lower state came from starting with parallel spins."], "on_the_method": {"known_error": "On compounds with a large volume per atom in our tests, it missed measured formation enthalpies by 0.06 eV per atom and volumes by 1.7% on average. Its competing phases and elements may have used any of our builds. Put on one zero, their energies agreed within 0.13 meV per atom in nine of ten, but about one magnetic run in fifty ended in another state."}}, "run_times": {"relaxation_and_ground_state": ["The learned potential PET-MAD, first guess at the structure, which DFT may not use (12 atoms): 14 s on 4 vCPUs (AMD EPYC).", "r²SCAN+rVV10 single point (12 atoms, 25 k-points, spin-polarised): 19 s on 4 vCPUs (AMD EPYC).", "r²SCAN+rVV10 single point, 4 runs (12 atoms): from 10 s (96 k-points, light settings) to 16 s (96 k-points, spin-polarised, light settings) on 16 vCPUs (AMD EPYC), summing to 57 s.", "r²SCAN+rVV10 relaxation (12 atoms, 96 k-points, 5 steps): 26 s on 16 vCPUs (AMD EPYC).", "r²SCAN+rVV10 single point with band energies (12 atoms, 135 k-points, bands at 178 k-points): 29 s on 16 vCPUs (AMD EPYC).", "r²SCAN+rVV10 single point with density of states (12 atoms, 80 k-points, 640-point k-mesh for the density of states): 33 s on 16 vCPUs (AMD EPYC).", "r²SCAN+rVV10+SOC single point with density of states (12 atoms, 80 k-points, 640-point k-mesh for the density of states): 2.2 min on 16 vCPUs (AMD EPYC).", "Together these used 76 vCPU-minutes."]}}